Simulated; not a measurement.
{"formula": "BaLa2CrO5", "space_group": "Immm", "property": "orbital make-up of the electronic states", "method": {"name": "r²SCAN+U (U = 1 eV on Cr), with Löwdin's projections of the states", "program": "our DFT code", "known_error": "In our tests on eleven compounds of Cr to Ni, VASP's U, which acts on other orbitals than our DFT code's, gave the d states 1 to 9 points more of the valence edge, in one made the lowest empty state another band's, and moved the d states' centre up by up to 0.4 eV and the anion's p down by up to 0.6 in the five where those were compared, while another choice of orbitals often changes a share by 10 to 60% of itself."}, "notes": ["Our DFT code projects the states on free atoms' orbitals, made orthogonal by Löwdin's method, and our own script averages over energy, so counts and shares are approximate.", "A shell's centre is the mean energy of the middle 80% of its filled states, over all its element's atoms, and its marks are the means around their 10% and 90% points. Its count includes its share of the bonds, so a formally empty shell has one too.", "What a shell has below the lowest energy that is counted, as in the 2s bands of N, O and F, is left out, so its count can be short.", "Energies are from the valence-band top, and states are counted down to −12 eV, or −17 for Ba 5p. A shell may have gaps between its marks, so its centre is a mean and needn't be a level. Weight in a distant band can pull a mark far out, and the centre too.", "The U lowers the filled states of the shell that it acts on and raises the empty ones, so these figures depend on its size.", "The shares of the highest filled and the lowest empty state are means over any states that are degenerate with them. Those within 0.3 eV can differ, since a flatter band nearby can outweigh that state.", "The rest of the states lies in shells that aren't named, such as most elements' outer s, or in no orbital, as between the atoms. Most metals' empty p shells aren't projected on, so their neighbours' counts and shares take in part of that weight.", "The empty d shell of Ba is projected on for the shares, and not for the counts.", "The d shells of Ba and La are wide enough to take in part of the neighbours' states, so their weight in the filled states can be too high.", "The f shell of La is empty in the free atom, so its count is mixed in from other states, and its weight in the filled states depends much on the projection.", "r²SCAN puts the empty f levels of La too low, so their share of the lowest empty states can be too high.", "These states are calculated without spin–orbit coupling, which would split Ba 5p.", "The remaining notes are on the crystal's structure and ground state.", "In our tests on oxides, the gap in r²SCAN with a U missed measured ones by 0.5 eV on average, and was about as often too wide as too narrow.", "r²SCAN+U can choose the wrong magnetic order, or give one to a crystal that really has none."], "caution": "The crystal's structure or ground state is in some doubt; see the notes after the results.", "structure": {"cell": {"a": 3.87, "b": 6.067, "c": 12.182}, "sites": [["Ba", "2a", 0, 0, 0], ["La", "4j", 0.5, 0, 0.2956], ["Cr", "2c", 0.5, 0.5, 0], ["O", "2d", 0.5, 0, 0.5], ["O", "8l", 0, 0.2446, 0.3545]], "relaxed_in": "r²SCAN+U (U = 1 eV on Cr)", "starting_structure": "a guess, made by putting other elements into a structure that a learned potential had relaxed, and scaling its cell"}, "values": {"filled_shells": {"Ba 5p": {"electrons_per_atom": 5.9, "centre_eV": -14.44, "lower_mark_eV": -14.6, "upper_mark_eV": -14.2}, "La 5d": {"electrons_per_atom": 1.2, "centre_eV": -4.86, "lower_mark_eV": -5.8, "upper_mark_eV": -3.6}, "La 4f": {"electrons_per_atom": 0.2, "centre_eV": -4.06, "lower_mark_eV": -5.2, "upper_mark_eV": -2.5}, "Cr 3d": {"electrons_per_atom": 4.4, "centre_eV": -2.27, "lower_mark_eV": -5.6, "upper_mark_eV": -0.2}, "O 2p": {"electrons_per_atom": 4.9, "centre_eV": -4.45, "lower_mark_eV": -5.8, "upper_mark_eV": -3.4}}, "shares_within_0.3_eV_of_the_valence_band_top_percent": {"Cr 3d": 70, "O 2p": 21, "La 5d": 3, "La 4f": 1, "the rest": 5}, "shares_within_0.3_eV_of_the_conduction_band_bottom_percent": {"Ba 5d": 46, "La 5d": 34, "O 2p": 8, "La 4f": 7, "Cr 3d": 3, "the rest": 3}, "shares_of_the_highest_filled_state_percent": {"Cr 3d": 67, "O 2p": 24, "La 5d": 2, "La 4f": 1, "the rest": 5}, "shares_of_the_lowest_empty_state_percent": {"Ba 5d": 51, "La 5d": 31, "La 4f": 6, "O 2p": 6, "Cr 3d": 3, "the rest": 3}}, "ground_state": {"method": "r²SCAN+U", "program": "our DFT code", "energy_above_hull_meV_per_atom": 112, "magnetic_order": "antiferromagnetic"}, "notes_on_the_results": {"notes": ["The highest energy at which Ba 5p holds most of the states is −14.10 eV, and the next band begins 6.85 eV above that.", "The remaining notes are on the crystal's structure and ground state.", "The lowest calculated mixture of competing phases rests on the fitted energy of Cr, with which that metal's compounds are usually off by 0.1 eV for each of its atoms, and seldom by over 0.3. Alloys and other metal-rich compounds of Cr are left out in r²SCAN+U, and one of them might lower the mixture.", "The electrons with a U may settle in several states, and this is the lowest that a search found in this cell."]}, "run_times": {"this_property": ["Our DFT code, r²SCAN+U single point with density of states, 2 runs (18 atoms, 5×5×5 k-mesh, 900-point k-mesh for the density of states, spin-polarised): 71 to 73 s each on 16 vCPUs (AMD EPYC).", "Of these, the runs added for the analysis of the shells (methods run: r²SCAN+U) used 19 vCPU-minutes.", "Of these, the runs added for the analysis of the band edges (methods run: r²SCAN+U) used 19 vCPU-minutes.", "A calculation may also rest on runs that weren't added for it."]}}